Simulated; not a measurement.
{"formula": "SrFe2P2", "space_group": "I4/mmm", "property": "electron–phonon coupling and superconductivity", "method": {"name": "An attempt at harmonic phonons and their coupling to the electrons by linear response in r²SCAN, without spin–orbit coupling, and then at the isotropic Eliashberg equations, with an assumed μ* of 0.13, the conventional value (arXiv:cond-mat/9604124), which we take at the phonons' root mean square energy", "program": "dft", "known_error": "In our tests on 39 superconductors it gave 0.3 to 5.5 times the measured transition temperature, and typically 1.3 times, on 20 its λ was typically 1.5 times the value inferred from experiment, and a few metals that hardly superconduct, or don't, got transitions of up to 12 K."}, "notes": ["The DFT code relaxed the crystal again in r²SCAN, where its volume is 7.9% smaller, its cell's proportions change by 3% and its atoms move by up to 0.11 Å. Linear response gave its harmonic phonons and their coupling to the electrons, on a mesh that stands for a supercell 11 Å wide. The electrons' smearing of 0.4 eV, with which the phonons were calculated, can hide a weak charge-density wave. For the sums over the Fermi surface, the phonons and their coupling were interpolated onto a much denser mesh.", "The remaining notes are on the crystal's structure and ground state.", "In square sheets of Fe in tetrahedra, r²SCAN gives moments that are too large, and often a gap. Real crystals with such sheets are mostly metals, with smaller moments or, as in FeSe and LiFeAs, no magnetic order.", "r²SCAN can give a metal moments that are too large, or that the real one lacks, and can choose the wrong order."], "caution": "Some of these results are doubtful; see the notes after them.", "values": {"electron_phonon_coupling_lambda": null, "superconducting_temperature_K": null}, "structure": {"cell": {"a": 3.847, "c": 11.981}, "sites": [["Sr", "2a", 0, 0, 0], ["Fe", "4d", 0, 0.5, 0.25], ["P", "4e", 0, 0, 0.3536]], "relaxed_in": "r²SCAN", "starting_structure": "a calculated one from the Materials Project"}, "ground_state": {"method": "r²SCAN", "program": "dft", "energy_above_hull_meV_per_atom": 0, "magnetic_order": "antiferromagnetic"}, "notes_on_the_results": {"notes": ["No value is given. The ground state has moments, which a run in PBEsol didn't keep, and this calculation is of the crystal without them.", "The run for the linear response has 3.7 times as many states at the Fermi level as the ground state's, so its coupling could be that of another state. Relaxed again, its volume is 7.9% smaller, its cell's proportions change by 3% and its atoms move by up to 0.11 Å. The run's numbers follow all the same. They may be far off.", "Coupling: λ = 0.23, with 0.51 states per eV per atom at r²SCAN's Fermi level. The phonons that couple have a logarithmic mean of 23.7 meV and a root mean square of 30.7 meV, so λ⟨ω²⟩ = 214 meV². That product goes inversely as the mass of the atoms that move, so it weighs light atoms most, and compares the strength of scattering only between crystals of like masses. The highest phonon is 53.1 meV.", "Phonons under 26.8 meV give half of λ. By wavevector, the 30% of the zone that couples most strongly gives half. The three lowest of the 15 branches give 20%. By the atoms that move, Sr gives 0.04, Fe gives 0.11 and P gives 0.08.", "Transition: the isotropic Eliashberg equations give none down to 0.1 K with an assumed repulsion of μ* = 0.13, or even 0.10.", "The coupling makes the electrons 1 + λ = 1.23 times as heavy, and with that their heat capacity over the temperature is γ = 7.35 mJ/(mol K²) per formula unit. The bands alone give a plasma energy of E = 3.4 eV and a Fermi speed of v = 0.38 × 10⁶ m/s, in the mean over directions. With no isotropic transition, no gap, penetration depth or coherence length is given.", "With an eighth of the points on the mesh for the Fermi surface, λ comes out within 1%. The full mesh's density of states is within 3% of the converged one. The phonons' own mesh wasn't refined. The phonons were calculated directly at none of the wavevectors that would double the primitive cell, so an instability there could be missed.", "The remaining notes are on the crystal's structure and ground state.", "In its magnetic order, a distortion strains the crystal by up to 1.6%, which is averaged out in the structure that is given."]}, "run_times": {"this_property": ["r²SCAN single point, 2 runs (5 atoms): 5 s (100 k-points) and 8 s (972 k-points) on 4 vCPUs (Intel Xeon).", "r²SCAN relaxation (5 atoms, 400 k-points, 6 steps): 12 s on 4 vCPUs (Intel Xeon).", "r²SCAN DFPT electron–phonon coupling with its ground state, Boltzmann resistivity and Eliashberg equations (5 atoms, 9×9×9 k-mesh, 3×3×3 q-mesh, 22×22×22 fine k- and q-mesh): 34 min on 60 vCPUs (Intel Xeon).", "Together these used 34 vCPU-hours."]}}